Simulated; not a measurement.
{"formula": "NpZrN2Te", "space_group": "P2_1/m", "property": "magnetic ordering temperature, exchange couplings and magnons", "method": {"name": "r²SCAN linear response, with a classical Monte Carlo", "program": "The DFT code and UppASD 6.0.2", "known_error": "Our tests had too few crystals with such spins to give its error."}, "notes": ["These values belong to the calculated collinear order, which may well not be the real one, and another order would have others.", "The spins are turned slightly, with all the electrons free to relax, and the energy is mapped on E = −Σ J e·e over pairs of unit vectors, so a positive J favours parallel spins.", "The response is on a k-mesh of 80 points, with 212 empty bands and a smearing of 0.05 eV.", "The Curie–Weiss temperature is much rougher than an ordering temperature, and can have the wrong sign where couplings compete.", "With the same couplings, quantum spins S would have mean-field and Curie–Weiss temperatures (S + 1)/S times as large as these classical ones.", "The remaining notes are on the crystal's structure and ground state.", "A partly filled 5f shell has several states in r²SCAN, and a calculation can end in one that is up to 0.1 eV per atom above the lowest, with another gap and another ranking of the magnetic orders.", "The ground state's moments on neptunium are the spins alone, without the orbital moments that spin–orbit coupling brings. The real moments on neptunium, and their order, may be quite different, or they may vanish.", "r²SCAN puts the filled 5f levels of neptunium too high and the empty ones too low, so the real gap may be much wider than r²SCAN's.", "r²SCAN can choose the wrong magnetic order, or give one to a crystal that really has none."], "caution": "Some of these results are doubtful; see the notes after them.", "structure": {"cell": {"a": 6.79, "b": 4.022, "c": 7.574, "beta": 107.91}, "sites": [["Np", "2e", 0.1746, 0.25, 0.4269], ["Zr", "2e", 0.138, 0.25, 0.9112], ["N", "2e", 0.9747, 0.25, 0.6186], ["N", "2e", 0.9925, 0.25, 0.1197], ["Te", "2e", 0.5414, 0.25, 0.2346]], "relaxed_in": "r²SCAN", "starting_structure": "a calculated one from the Alexandria database"}, "values": {"neel_temperature_K": null}, "ground_state": {"method": "r²SCAN", "program": "dft", "energy_above_hull_meV_per_atom": 0, "magnetic_order": "antiferromagnetic"}, "notes_on_the_results": {"notes": ["Because of the f moments of Np, none of the figures below is given as a value.", "In this calculation it is an insulator. Its spins are Np 2.94 μB, with what they induce around them. Spin–orbit coupling is left out, and the functional describes the f moments of Np badly, so what follows may be far from the truth.", "The chief couplings in meV, each with the first atom's number of such neighbours and how their spins lie: Np–Np +27.4 (2 at 3.54 Å, half opposed), +1.2 (2 at 4.02 Å, opposed), +1.2 (1 at 4.67 Å, parallel), −0.1 (1 at 4.67 Å, opposed), +0.6 (2 at 6.48 Å, half opposed).", "All of one atom's couplings add up to: Np +3.26 meV. In such a sum each counts as positive where it favours this order. The model fades them out between 7 and 14 Å, and each sum is of the faded ones, though the chief couplings are given whole. Pairs that the crystal's symmetry relates have different couplings in this order, which no Heisenberg model on a rigid lattice would give. One cause may be that the order strains the cell, so that the pairs' lengths differ from those listed by up to 0.02 Å. The couplings are therefore averaged, and then add up to: Np −2.06 meV. In the model, parallel spins lie 32 meV per spin below this order, with the structure held.", "Cooled in UppASD, the model ends in another collinear order, 32 meV per spin below this order. In that state the Np–Np pairs at 3.54 Å that are opposed in this order have a mean cosine of +1.00, and the Np–Np pairs at 4.02 Å that are opposed in this order have a mean cosine of +1.00. That is for the averaged couplings. With those that were calculated, a small turn lowers this order's energy markedly, so a canted state or another order may lie lower.", "In a classical Monte Carlo (UppASD) the cooled state orders at 91 K, against 242 K in mean field. That state isn't the collinear order that was calculated. Couplings from small turns may not hold so far from the calculated order, so they suggest only that turning some spins would lower it. The Curie–Weiss temperature is +242 K for these classical spins.", "The remaining notes are on the crystal's structure and ground state.", "In its magnetic order, a distortion strains the crystal by up to 0.3%, which is averaged out in the structure that is given."]}, "run_times": {"this_property": ["r²SCAN single point (20 atoms, 48 k-points, spin-polarised, light settings): 62 s on 16 vCPUs (Intel Xeon).", "r²SCAN single point with exchange couplings (20 atoms, 80 k-points, spin-polarised): 29 min on 32 vCPUs (Intel Xeon).", "UppASD, classical Heisenberg Monte Carlo temperature scan with the model's ground state (4 spins and 224 couplings per cell, supercells of some thousands of spins): 24 s on 16 vCPUs (AMD EPYC).", "Together these used 16 vCPU-hours."]}}